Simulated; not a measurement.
{"formula": "CsCdInAs2", "space_group": "C2/m", "property": "spin–orbit splittings at the band edges", "method": {"name": "r²SCAN with spin–orbit coupling", "program": "dft", "known_error": "In our tests on 11 semiconductors with no atom heavier than tellurium, r²SCAN's split-off energies were typically 5% under the measured ones (in Carrier and Wei, arXiv:cond-mat/0403409), while its gaps are usually too narrow, and its spin splittings have had only one test against measurement (Sakano et al., arXiv:1205.3005)."}, "notes": ["The bands, and so the gap, were made self-consistent with spin–orbit coupling, with no atom moved.", "The crystal has an inversion, which with time reversal keeps every level twofold, so no band's spins are split.", "Coordinates of k are in the reciprocal axes of the conventional cell."], "caution": "The crystal's structure or ground state is in some doubt; see the notes after the results.", "structure": {"cell": {"a": 14.205, "b": 4.439, "c": 10.431, "beta": 98.78}, "sites": [["Cs", "4i", 0.1554, 0, 0.1635], ["Cd", "4i", 0.1782, 0, 0.5731], ["In", "4i", 0.4499, 0, 0.3167], ["As", "4i", 0.1196, 0, 0.8093], ["As", "4i", 0.3725, 0, 0.5625]], "relaxed_in": "r²SCAN+rVV10", "starting_structure": "a calculated one from the Alexandria database"}, "values": {"r²SCAN_gap_without_the_coupling_eV": 0.63, "r²SCAN_gap_with_the_coupling_eV": 0.6, "valence_top_at": "zone-boundary point k = (0, 0, 0.5)", "conduction_bottom_at": "Γ", "valence_spin_splitting_meV": 0, "valence_spin_splitting_coefficient_α_eV_Å": 0, "conduction_spin_splitting_meV": 0, "conduction_spin_splitting_coefficient_α_eV_Å": 0}, "ground_state": {"method": "r²SCAN+rVV10", "program": "dft", "energy_above_hull_meV_per_atom": 30, "magnetic_order": "none"}, "notes_on_the_results": {"notes": ["Without the coupling, neither edge is a threefold level that lies clear of the other bands, so no split-off energy is given.", "The remaining notes are on the crystal's structure and ground state.", "At its size, the gap in r²SCAN+rVV10 is typically 20 to 40% too narrow, by our tests, and can be under half the real one."]}, "run_times": {"this_property": ["r²SCAN single point, 2 runs (10 atoms): 11 s (30 k-points) and 25 s (120 k-points) on 4 vCPUs (Intel Xeon).", "r²SCAN single point with band energies, 2 runs (10 atoms, 80 k-points): 12 s (bands at 43 k-points) and 25 s (bands at 133 k-points) on 16 vCPUs (Intel Xeon).", "r²SCAN single point with band energies, 2 runs (10 atoms, 80 k-points, bands at 10 k-points): 23 to 24 s each on 4 vCPUs (Intel Xeon).", "r²SCAN+SOC single point with band energies (10 atoms, 48 k-points, with a search for the band edges over many further k-points): 25 s on 16 vCPUs (Intel Xeon).", "Together these used 22 vCPU-minutes."]}}